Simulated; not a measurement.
{"formula": "K2PdI2Br2", "space_group": "Pmm2", "property": "electric field gradients and quadrupole couplings", "method": {"name": "r²SCAN+rVV10", "program": "dft", "known_error": "In our tests on 74 crystals, 83 quadrupole couplings of various elements lay typically 10% from the measured ones, and within 25% four times in five, though small ones can be far off."}, "notes": ["The gradients are for atoms at rest. Vzz is the tensor's principal value of largest size. A coupling is the size of eQVzz/h, for the isotope's tabulated quadrupole moment Q (Stone, IAEA, INDC(NDS)-0833, 2021). A site's number counts its element's sites in the structure's order.", "Spin–orbit coupling is left out, which can move the gradients at and beside I. In our tests it moved some heavy elements' by next to nothing, and Bi's in Bi₂Se₃ by over half."], "caution": "The crystal's structure or ground state is in some doubt; see the notes after the results.", "structure": {"cell": {"a": 4.352, "b": 7.659, "c": 7.651}, "sites": [["K", "1a", 0, 0, 0], ["K", "1b", 0, 0.5, 0.4362], ["Pd", "1c", 0.5, 0, 0.4678], ["I", "2h", 0.5, 0.2394, 0.7084], ["Br", "2h", 0.5, 0.2309, 0.237]], "relaxed_in": "r²SCAN+rVV10", "starting_structure": "a calculated one from the Open Quantum Materials Database"}, "values": {"sites": {"K1": {"Vzz_1e21_V_per_m2": -0.34, "asymmetry": 0.74, "isotope": "39K", "quadrupole_coupling_size_MHz": 0.492, "highest_NQR_line_MHz": 0.267}, "K2": {"Vzz_1e21_V_per_m2": 0.43, "asymmetry": 0.37, "isotope": "39K", "quadrupole_coupling_size_MHz": 0.626, "highest_NQR_line_MHz": 0.32}, "Pd": {"Vzz_1e21_V_per_m2": null}, "I": {"Vzz_1e21_V_per_m2": 60.0, "asymmetry": 0.04, "isotope": "127I", "quadrupole_coupling_size_MHz": 998, "highest_NQR_line_MHz": 299}, "Br": {"Vzz_1e21_V_per_m2": 30.8, "asymmetry": 0.15, "Vzz_axis": "towards a neighbouring Pd", "isotope": "79Br", "quadrupole_coupling_size_MHz": 230, "highest_NQR_line_MHz": 115}}}, "ground_state": {"method": "r²SCAN+rVV10", "program": "dft", "energy_above_hull_meV_per_atom": 64, "magnetic_order": "none"}, "notes_on_the_results": {"notes": ["In 10²¹ V/m², Vzz comes out as −16.5 (asymmetry 0.01) at Pd. That isn't given as a value, since it's what is left of large parts that cancel, on which our codes have disagreed.", "Among the atoms of Br, Vzz lies along 2 different directions.", "By Löwdin's projections, Br's p orbital along the axis of Vzz holds 1.67 electrons, and the two across it 1.95 each on average. These counts move charge from anions to cations, so they compare only between sites with like neighbours, and to about 0.03 electron. In our tests such counts followed large changes of a gradient, but not always those of about 10%.", "The remaining notes are on the crystal's structure and ground state.", "In our tests on compounds of Rh, Ir, Pd, Pt or Au with oxygen or a halogen, so narrow a gap in r²SCAN+rVV10 was typically 45 to 65% narrower than HSE06's, which may itself be too wide."]}, "run_times": {"this_property": ["r²SCAN+rVV10 single point with electric field gradients (7 atoms, 160 k-points): 36 s on 4 vCPUs (Intel Xeon).", "r²SCAN+rVV10 single point (7 atoms, 160 k-points): 48 s on 4 vCPUs (Intel Xeon).", "Together these used 5.6 vCPU-minutes."]}}